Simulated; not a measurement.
{"title": "Zn (adatom) + Ga (top layer) → Zn (top layer) + Ga (adatom), on GaN(11-20), with its path", "sort": "an adatom's exchange into the top layer", "process": "epitaxy on GaN from the vapour, or its doping, pretreatment or contamination", "equation": "Zn (adatom) + Ga (top layer) → Zn (top layer) + Ga (adatom)", "surface": "GaN(11-20): the unreconstructed a-plane. It is clean. Before the step it holds one adatom, in the lowest place that was found outside the top layer. The displaced atom ends wherever the lowest path that was found leaves it, which needn't be its own lowest place.", "series": [{"series": "an adatom's exchange into the top layer, as the dopant changes (its sublattice: cation sites; crystal: GaN; face: (11-20); cover: none)", "what_changes": "the dopant", "here": "Zn"}, {"series": "an adatom's exchange into the top layer, as the face changes (dopant: Zn; its sublattice: cation sites; crystal: GaN; cover: none)", "what_changes": "the face", "here": "(11-20)"}, {"series": "an adatom's exchange into the top layer, as the crystal changes (dopant: Zn; its sublattice: cation sites; face: (11-20); cover: none)", "what_changes": "the crystal", "here": "GaN"}], "method": {"slab": "The slab has 5 atomic layers, and was built at the bulk's r²SCAN+rVV10 lattice constants. Its lowest layer is held, as is the underside's ending of H. The top's reconstruction and cover were chosen, and weren't tested against others. For this record DFT relaxed all but the 32 held atoms of the slab's 97 (Ga₄₀ZnN₄₀H₁₆), in a periodic cell of 11.01 by 10.35 Å at 90° (1.14 nm²) that is 22.5 Å high.", "dft": "Plane-wave PAW DFT in our DFT code, with a cutoff of 510 eV (around which the plane waves fade out), a 2×2 mesh of k-points shifted from Γ by 0.5 and 0.5 of a step, Gaussian smearing of 0.02 eV and a dipole correction. Structures were converged on r²SCAN+rVV10's own forces, to 0.03 eV/Å unless a doubt says otherwise, by our optimiser, in which a learned potential only chooses the next point. Each energy is then a single point with a search for lower electronic states, magnetic ones included. The values in HSE06-D3(BJ), rev-vdW-DF2, RPBE and ωB97M-V are such single points on r²SCAN+rVV10's structures, and not those methods' own minima or saddles. RPBE has no dispersion term, so can put a state that dispersion binds, as it does a large adsorbed molecule, far too high.", "search": "Paths were searched with the potential PET-MAD (PET-MAD-S 1.6, learned from r²SCAN without spin), with D3(BJ) added. It relaxed 32 chains of images to 8 given ends, and found 32 paths, repeats included. 6 of the lowest paths were then tried in DFT. The record gives one that runs downhill from the gas if there is one, and otherwise the lowest, preferring those without side reactions. Each saddle has a negative curvature in DFT, and was followed down on both sides. A lower path, or another reaction altogether, may exist.", "zero_point_terms": "They are harmonic, from the vibrations of 6 atoms at and around the reacting bonds, with all the others held. Each is for r²SCAN+rVV10's own states, and needn't suit a method whose value is between others.", "warnings": "The optimiser's points go through the program's interface for dynamics, which can warn of a trajectory's energy whenever the search jumps to an unrelated structure. A real change of electronic state at a given structure shows against its single point, and is then listed as a doubt."}, "known_errors": ["This sort of step hasn't been checked against measurements. Where 17 of our saddles' energies from the gas were set against experiments, mostly for small molecules on silicon and metals, r²SCAN+rVV10 was off by 0.38 eV on average (70% of their mean size), and too low in 16. On the same structures the error was 0.30 eV (55%) in rev-vdW-DF2, 0.28 eV (51%) in RPBE.", "In 94 random steps of this kind, a second search with two to four times the tries found a path more than 0.1 eV lower, or one with no barrier, in 6, where barriers averaged 1.0 eV. Six slower ones hadn't ended, and neither search can find a mechanism that wasn't among its routes.", "On our structures, mostly of non-metals, VASP's single points repeated 133 of r²SCAN+rVV10's barriers to 0.008 eV on average (1% of their mean size), and 159 reaction energies to 0.012 eV (1%). A finer k-mesh moved such values by under 0.01 eV on average (under 1%), and by 0.17 eV at most.", "Energies are electronic ones, extrapolated to no smearing, with no zero-point, thermal or entropy terms and no spin–orbit coupling. They hold for this slab and coverage, and the slab's size wasn't varied for this case."], "reacting_bonds": {"site_and_mechanism": "the Zn adatom takes a top Ga atom's place, and pushes it out onto the surface"}, "outcome": "One saddle was found on the path.", "values": [{"quantity": "barrier", "definition": "The energy of the saddle less that of the surface before the step.", "eV": {"r²SCAN+rVV10": 1.84, "HSE06-D3(BJ)": 1.96, "rev-vdW-DF2": 1.77, "RPBE": 1.71, "ωB97M-V": 1.9}, "agreement": "The slab's 4 methods with dispersion span 0.19 eV, or 10% of r²SCAN+rVV10's value.", "zero_point_term_to_add_eV": {"r²SCAN+rVV10": -0.04}}, {"quantity": "reverse barrier", "definition": "The energy of the saddle less that of the path's end.", "eV": {"r²SCAN+rVV10": 1.47, "HSE06-D3(BJ)": 1.65, "rev-vdW-DF2": 1.49, "RPBE": 1.45, "ωB97M-V": 1.69}, "agreement": "The slab's 4 methods with dispersion span 0.22 eV, or 15% of r²SCAN+rVV10's value.", "zero_point_term_to_add_eV": {"r²SCAN+rVV10": -0.03}}, {"quantity": "reaction energy", "definition": "The energy of the path's end less that of the surface before the step. It's negative where the step releases energy. The product is the minimum in which this path ends, and may not be the lowest.", "eV": {"r²SCAN+rVV10": 0.37, "HSE06-D3(BJ)": 0.31, "rev-vdW-DF2": 0.28, "RPBE": 0.26, "ωB97M-V": 0.21}, "agreement": "The slab's 4 methods with dispersion agree on the sign, and span 0.16 eV, or 43% of r²SCAN+rVV10's value. RPBE, without dispersion, has the same sign as r²SCAN+rVV10.", "zero_point_term_to_add_eV": {"r²SCAN+rVV10": -0.01}}, {"quantity": "reaction energy to the lowest product found", "definition": "The same equation's energy, to the lowest product of a separate search over sites and conformers, which a learned potential proposed and DFT relaxed. No path to that product was calculated. This case's series take this value. In it Ga13 is bonded to N15, Ga1 and Ga17; Zn97 is bonded to N12, N27 and N15. It's the lower of the two in r²SCAN+rVV10, but in ωB97M-V the product of the plain reaction energy lies lower.", "eV": {"r²SCAN+rVV10": 0.3, "HSE06-D3(BJ)": 0.34, "rev-vdW-DF2": 0.25, "RPBE": 0.28, "ωB97M-V": 0.24}, "agreement": "The slab's 4 methods with dispersion agree on the sign, and span 0.10 eV, or 33% of r²SCAN+rVV10's value. RPBE, without dispersion, has the same sign as r²SCAN+rVV10."}], "rate_constants": {"about": "log₁₀ of rates in s⁻¹ over one saddle at one site, by harmonic transition-state theory. Each takes its method's energies, and r²SCAN+rVV10's quantum vibrations of the atoms that the zero-point terms cover, with those under 50 cm⁻¹ raised to that. The spread is that of the methods with dispersion. It isn't the whole error, since tunnelling, other paths, anharmonic motion and the other atoms' entropy are left out. None is given where a barrier is too low for the theory, or from a molecule that the method binds by under 3kT. They haven't been checked against measurements, and aren't rates of growth or etching.", "tables": [{"of": "From the surface before the step over the saddle.", "rates": [{"celsius": 700, "log10_per_second": {"r²SCAN+rVV10": 3.6, "HSE06-D3(BJ)": 3.0, "rev-vdW-DF2": 4.0, "RPBE": 4.3, "ωB97M-V": 3.3}, "spread_in_decades": 1.0}, {"celsius": 900, "log10_per_second": {"r²SCAN+rVV10": 5.2, "HSE06-D3(BJ)": 4.7, "rev-vdW-DF2": 5.6, "RPBE": 5.8, "ωB97M-V": 5.0}, "spread_in_decades": 0.9}, {"celsius": 1100, "log10_per_second": {"r²SCAN+rVV10": 6.4, "HSE06-D3(BJ)": 6.0, "rev-vdW-DF2": 6.7, "RPBE": 6.9, "ωB97M-V": 6.2}, "spread_in_decades": 0.7}]}, {"of": "Backwards from the path's end over the saddle.", "rates": [{"celsius": 700, "log10_per_second": {"r²SCAN+rVV10": 4.8, "HSE06-D3(BJ)": 3.9, "rev-vdW-DF2": 4.7, "RPBE": 4.9, "ωB97M-V": 3.7}, "spread_in_decades": 1.1}, {"celsius": 900, "log10_per_second": {"r²SCAN+rVV10": 6.1, "HSE06-D3(BJ)": 5.3, "rev-vdW-DF2": 6.0, "RPBE": 6.2, "ωB97M-V": 5.2}, "spread_in_decades": 0.9}, {"celsius": 1100, "log10_per_second": {"r²SCAN+rVV10": 7.0, "HSE06-D3(BJ)": 6.4, "rev-vdW-DF2": 7.0, "RPBE": 7.1, "ωB97M-V": 6.2}, "spread_in_decades": 0.8}]}]}, "states": {"about": "All of these are r²SCAN+rVV10's, unless a key names another method. An atom's number is its place in the cell, and a bonded neighbour is any atom within about 1.3 times the sum of the covalent radii, which at a saddle can be a mere contact. Energies count from the surface before the step, with any arriving gas far away. An imaginary wavenumber is from DFT's curvature along a direction that the optimiser's model gave, so its size is a lower limit. A slab's gap and edges are those of the whole thin slab at its k-points, surface states and underside included, so they aren't the material's own. Those points omit Γ, so they can overstate even the slab's gap, and serve only to compare states. The dipole is the whole cell's, and is positive where its positive end is on top.", "in_order": [{"state": "the surface before the step", "is": "a minimum", "energy_eV": 0.0, "bonded_neighbours_Å": {"Ga13": "N15 1.88, N12 1.90, N27 2.07, Zn97 2.41", "Zn97": "N11 2.02, Ga13 2.41, Ga29 2.96"}, "bader_charges_e": {"Ga13": 1.36, "Zn97": 0.32}, "gap_eV": {"r²SCAN+rVV10": 2.25, "HSE06-D3(BJ)": 2.85}, "band_edges_from_the_vacuum_eV": {"r²SCAN+rVV10": {"highest_filled": -5.24, "lowest_empty": -2.99}, "HSE06-D3(BJ)": {"highest_filled": -5.42, "lowest_empty": -2.57}}, "dipole_e_Å": 0.16}, {"state": "the path's start", "is": "a minimum", "energy_eV": 0.0}, {"state": "the saddle", "is": "a saddle", "energy_eV": 1.84, "imaginary_wavenumber_per_cm": 79, "bonded_neighbours_Å": {"Ga13": "N12 1.86, N15 2.38", "Zn97": "N27 2.08, N15 2.10, N11 2.27"}, "bader_charges_e": {"Ga13": 0.71, "Zn97": 0.95}, "gap_eV": {"r²SCAN+rVV10": 2.15, "HSE06-D3(BJ)": 2.78}, "dipole_e_Å": 0.12, "other_bonds_since_the_reactants": "N15–Zn97 and N27–Zn97 formed, and Ga13–N15 and Ga13–N27 parted"}, {"state": "the path's end", "is": "a minimum", "energy_eV": 0.37, "bonded_neighbours_Å": {"Ga13": "N12 1.92, Zn97 3.04", "Zn97": "N15 1.89, N27 1.95, N12 2.03, Ga13 3.04"}, "bader_charges_e": {"Ga13": 0.62, "Zn97": 1.06}, "gap_eV": {"r²SCAN+rVV10": 2.46, "HSE06-D3(BJ)": 3.26}, "dipole_e_Å": 0.19, "other_bonds_since_the_reactants": "N12–Zn97, N15–Zn97 and N27–Zn97 formed, and N11–Zn97, Ga13–N15, Ga13–N27 and Ga13–Zn97 parted"}]}, "structures": {"about": "Positions in Å of the reacting groups and the atoms that hold them, with the vacuum along +z. The slab is periodic in its plane, so two bonded atoms may be printed a cell apart. The minima and saddles are r²SCAN+rVV10's.", "the path's start": "N11 0.94 7.10 13.69; N12 6.39 7.15 13.67; Ga13 4.64 7.87 13.76; N15 4.59 9.74 13.64; N27 3.68 7.15 12.07; Ga29 1.88 7.78 12.03; Zn97 2.57 7.31 14.88", "the saddle": "N11 1.11 7.21 13.64; N12 6.75 7.07 13.81; Ga13 5.35 7.72 14.85; N15 4.48 9.61 13.71; N27 3.58 7.13 12.03; Ga29 1.81 7.78 11.85; Zn97 3.24 7.93 13.92", "the path's end": "N11 0.94 7.12 13.65; N12 6.52 7.10 13.73; Ga13 7.11 8.01 15.31; N15 4.56 9.80 13.73; N27 3.66 7.11 12.03; Ga29 1.88 7.78 12.10; Zn97 4.68 7.93 13.48"}, "run_times": ["relaxations with the learned potential PET-MAD and D3(BJ), 5 runs (97 atoms): 35 to 106 s each on 8 vCPUs (AMD EPYC, Intel Xeon).", "r²SCAN+rVV10 relaxation in our DFT code, with the learned potential PET-MAD choosing the steps, 5 runs (97 atoms): 41 to 102 s each on 16 vCPUs (AMD EPYC, Intel Xeon).", "r²SCAN+rVV10 single point in our DFT code, with a search for lower electronic states, 8 runs (97 atoms): 71 to 253 s each on 16 vCPUs (AMD EPYC, Intel Xeon).", "search for the step's paths with the learned potential PET-MAD and D3(BJ) (97 atoms): 4,545 s on 16 vCPUs (AMD EPYC).", "r²SCAN+rVV10 search for saddles and their ends in our DFT code, with the learned potential PET-MAD choosing the steps (97 atoms): 1,038 s on 16 vCPUs (AMD EPYC).", "rev-vdW-DF2 single point in our DFT code, with a search for lower electronic states, 2 runs (97 atoms): 47 to 58 s each on 16 vCPUs (AMD EPYC).", "RPBE single point in our DFT code, with a search for lower electronic states, 2 runs (97 atoms): 48 to 62 s each on 16 vCPUs (AMD EPYC).", "HSE06-D3(BJ) single point in our DFT code, with a search for lower electronic states (97 atoms): 21 s on one H200.", "ωB97M-V single point in our DFT code, with a search for lower electronic states, 2 runs (97 atoms): 37 to 38 s each on one H200.", "rev-vdW-DF2 single points on 2 structures in our DFT code, with a search for lower electronic states (97 atoms): 152 s on 16 vCPUs (AMD EPYC).", "RPBE single points on 2 structures in our DFT code, with a search for lower electronic states (97 atoms): 128 s on 16 vCPUs (AMD EPYC).", "HSE06-D3(BJ) single points on 2 structures in our DFT code, with a search for lower electronic states (97 atoms): 47 s on one H200.", "ωB97M-V single points on 2 structures in our DFT code, with a search for lower electronic states (97 atoms): 82 s on one H200.", "r²SCAN+rVV10 force constants by finite differences in our DFT code, 3 runs (97 atoms): 351 to 386 s each on 16 vCPUs (AMD EPYC).", "HSE06-D3(BJ) single point in our DFT code, with a search for lower electronic states (97 atoms): 19 s on one H100."]}